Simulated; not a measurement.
{"formula": "CsF", "space_group": "Fm-3m", "property": "the elastic constants, and the bulk, shear and Young's moduli", "method": {"name": "small strains, starting from the crystal as relaxed in revPBE", "program": "our DFT code", "run_in": "revPBE", "as_run": ["Our DFT code strained the relaxed crystal, in revPBE."], "in_general": "The cell is strained slightly along each independent direction, its atoms are relaxed, and the elastic constants are read from the stresses, in the ground state's own method and magnetic order. The moduli are Hill's means for a dense polycrystal at 0 K. They say how a perfect crystal gives at first, and nothing of when it yields or breaks. Our DFT code, VASP or ABINIT gives the forces and stresses, and our own scripts fit the constants to them. Outside our DFT code they also relax the atoms, and they correct VASP's stress for its cutoff."}, "notes": ["Our DFT code strained the relaxed crystal, in revPBE."], "structure": {"cell": {"a": 6.284}, "sites": [["Cs", "4a", 0, 0, 0], ["F", "4b", 0.5, 0.5, 0.5]], "relaxed_in": "revPBE", "starting_structure": "a measured one from the Crystallography Open Database"}, "values": {"bulk_modulus_in_GPa": 16, "shear_modulus_in_GPa": 8, "Young's_modulus_in_GPa": 20}, "notes_on_the_results": {"notes": ["Elastic constants in GPa (atoms relaxed under strains of about 1%): C₁₁ = 26.2, C₁₂ = 10.6, C₄₄ = 8.1.", "A polycrystal, by Hill's mean: bulk modulus 15.8 GPa, shear modulus 7.9 GPa, Young's modulus 20.4 GPa, Poisson's ratio 0.28."]}, "run_times": {"this_calculation": ["Our DFT code, revPBE relaxation in a fixed cell for the elastic constants, 2 runs (2 atoms, 7×7×7 k-mesh, 1 step): 2 s each on 4 vCPUs (Intel Xeon)."]}}